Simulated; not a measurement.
{"formula": "RbTlAu2Se2", "space_group": "Amm2", "property": "Bader charges", "method": {"name": "r²SCAN+rVV10, with Bader's analysis of the density", "program": "our DFT code", "known_error": "In our tests on over 100 crystals, our DFT code's and VASP's mean charges of an element differed by 0.01 e in the median, and by about 0.3 e at most, in perchlorates, where our DFT code's match a calculation with all the electrons."}, "notes": ["A Bader charge is not an oxidation state: in a salt it's usually smaller, and in an alloy it also counts how the atoms share the space.", "Our own script averages the atoms' charges, and gives any maximum of the density on a bond between two like atoms of a non-metal or metalloid to those atoms.", "The values leave out spin–orbit coupling.", "The remaining notes are on the crystal's structure and ground state.", "The gap in r²SCAN+rVV10 is typically 20 to 30% too narrow, by our tests.", "With spin–orbit coupling a gap in r²SCAN+rVV10 is usually too narrow, so it needn't be nearer the real one than the gap without."], "values": {"mean_charges_e": {"Rb": 0.8, "Tl": 0.56, "Au": -0.13, "Se": -0.56}, "mean_basin_volumes_Å3": {"Rb": 26.4, "Tl": 31.1, "Au": 29.5, "Se": 31.0}}, "structure": {"cell": {"a": 6.565, "b": 6.586, "c": 8.248}, "sites": [["Rb", "2a", 0, 0, 0], ["Tl", "2b", 0.5, 0, 0.293], ["Au", "4c", 0.2552, 0, 0.6193], ["Se", "2a", 0, 0, 0.4049], ["Se", "2b", 0.5, 0, 0.8423]], "relaxed_in": "r²SCAN+rVV10", "starting_structure": "a calculated one from the Open Quantum Materials Database"}, "ground_state": {"method": "r²SCAN+rVV10", "program": "our DFT code", "energy_above_hull_meV_per_atom": 22, "magnetic_order": "none"}, "run_times": {"this_property": ["Our DFT code, r²SCAN+rVV10 single point with Bader charges (6 atoms, 192 k-points): 33 s on 4 vCPUs (Intel Xeon)."]}}